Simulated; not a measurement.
{"formula": "La4RuAu3", "space_group": "Pm", "property": "Mössbauer parameters", "of": {"nucleus": "197Au"}, "method": {"name": "r²SCAN", "program": "dft", "known_error": "Those of linear gold(I) were 11 to 38% too small, and those of square-planar gold(III) up to 1.9 mm/s off, most of all where the measured one is near zero."}, "notes": ["Spin–orbit coupling is left out, which can move the gradients at and beside Au. In our tests it moved some heavy elements' by next to nothing, and Bi's in Bi₂Se₃ by over half.", "Where the asymmetry is near 1, the signs and Vzz's axis say little.", "The line was fitted to shifts from −1.47 to +2.45 mm/s, so one outside that range may be further off."], "structure": {"cell": {"a": 5.834, "b": 4.782, "c": 7.696, "beta": 92.89}, "sites": [["La", "1a", 0, 0, 0], ["La", "1a", 0.2498, 0, 0.5225], ["La", "1b", 0.5003, 0.5, 0.8651], ["La", "1b", 0.7194, 0.5, 0.3887], ["Ru", "1a", 0.6366, 0, 0.6453], ["Au", "1a", 0.5164, 0, 0.1508], ["Au", "1b", -0.0076, 0.5, 0.7376], ["Au", "1b", 0.2104, 0.5, 0.2261]], "relaxed_in": "r²SCAN", "starting_structure": "a guess, made by putting other elements into another crystal's structure, and relaxing or resizing it with learned potentials"}, "values": {"sites": {"Au1": {"isomer_shift_mm_per_s": null, "quadrupole_splitting_mm_per_s": -1.91, "Vzz_1e21_V_per_m2": -16.3, "asymmetry": 0.82, "Vzz_axis": "along b"}, "Au2": {"isomer_shift_mm_per_s": null, "quadrupole_splitting_mm_per_s": -2.07, "Vzz_1e21_V_per_m2": -17.7, "asymmetry": 0.81, "Vzz_axis": "along b"}, "Au3": {"isomer_shift_mm_per_s": null, "quadrupole_splitting_mm_per_s": 1.83, "Vzz_1e21_V_per_m2": 15.5, "asymmetry": 0.85, "Vzz_axis": "at 81° to its shortest bond (to Au)"}}}, "ground_state": {"method": "r²SCAN", "program": "dft", "energy_above_hull_meV_per_atom": 0, "magnetic_order": "none"}, "notes_on_the_results": {"notes": ["The parameters are for atoms at rest. Velocities are for the γ ray of 77.3 keV. The splitting has the sign of eQVzz, for the ground level's tabulated quadrupole moment Q of +547 mb (Stone, IAEA, INDC(NDS)-0833, 2021). A site's number counts its element's sites in the structure's order.", "At Au1 the isomer shift comes out as +7.07 mm/s.", "At Au2 the isomer shift comes out as +7.84 mm/s.", "At Au3 the isomer shift comes out as +7.12 mm/s.", "By Löwdin's projections in the DFT code, Au1's d orbitals hold 9.59 electrons, and dxy + dx²−y² − (dxz + dyz)/2 − dz² is 0.00, with z along the axis of Vzz; Au2's d orbitals hold 9.55 electrons, and dxy + dx²−y² − (dxz + dyz)/2 − dz² is −0.01, with z along the axis of Vzz; Au3's d orbitals hold 9.60 electrons, and dxy + dx²−y² − (dxz + dyz)/2 − dz² is 0.00, with z along the axis of Vzz. These counts move charge from anions to cations, so they compare only between sites with like neighbours, and to about 0.03 electron. A positive imbalance makes Vzz more positive, but uneven p orbitals, which aren't counted, often outweigh it.", "The isomer shift is against a source in Pt, from the density at the nucleus by a straight line that is fitted to the measured shifts of 12 sites. It misses those by nearly a fifth of their range, so the shift isn't given as a value."]}, "run_times": {"this_property": ["r²SCAN single point with electric field gradients (8 atoms, 1,920 k-points): 92 s on 16 vCPUs (Intel Xeon).", "r²SCAN single point with electric field gradients on a coarser k-mesh as a check (8 atoms, 864 k-points): 4.2 min on 4 vCPUs (Intel Xeon).", "r²SCAN single point (8 atoms, 420 k-points): 24 s on 16 vCPUs (AMD EPYC).", "Together these used 48 vCPU-minutes."]}}